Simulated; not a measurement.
{"formula": "Gd3TaO7", "space_group": "Cmcm", "property": "magnetic ground state among collinear orders", "method": {"name": "r²SCAN", "program": "dft", "known_error": "On compounds whose moments are Gd's in our tests, it told rightly whether a magnet has a net moment or is an antiferromagnet in 74 of 88, and gave a net moment to 14 of the 68 antiferromagnets. Its competing phases and elements may have used one too. Put on one zero, their energies agreed within 0.13 meV per atom in nine of ten, but about one magnetic run in fifty ended in another state."}, "notes": ["The moments are spins alone, and a site's is that within a sphere whose radius is about 0.4 of its atom's shortest bond.", "A label such as Gd1 counts that element's sites, in the structure's order.", "The values with spin–orbit coupling rest on a further run, with no atom moved and the spins started along c. All the others leave it out.", "In a wide-gap oxide of Ti, V, Nb, Ta, Mo or W, the gap in r²SCAN is typically 0 to 15% below the measured edge of absorption, by our tests."], "caution": "Some of these results are doubtful; see the notes after them.", "structure": {"cell": {"a": 10.703, "b": 7.371, "c": 7.545}, "sites": [["Gd", "4a", 0, 0, 0], ["Gd", "8g", 0.2288, 0.2904, 0.25], ["Ta", "4b", 0, 0.5, 0], ["O", "4c", 0, 0.4255, 0.25], ["O", "8g", 0.1317, 0.0221, 0.25], ["O", "16h", 0.128, 0.3094, 0.5353]], "relaxed_in": "r²SCAN", "starting_structure": "a calculated one from the Materials Project"}, "values": {"magnetic_order": "ferrimagnetic", "kind_of_order_is_decided_in_this_method": false, "net_moment_μB_per_formula_unit": 7.0, "magnetisation_T": 0.55, "site_moments_μB": {"Gd1": -6.88, "Gd2": 6.83}, "with_spin_orbit": {"sizes_of_spin_moments_μB": {"Gd": 6.82}, "net_spin_moment_μB_per_formula_unit": 6.97}, "without_it_on_the_same_k_points": {"sizes_of_spin_moments_μB": {"Gd": 6.85}, "net_spin_moment_μB_per_formula_unit": 7.0}, "list_of_orders": [{"order": "the ground state's order (spins opposed in none of the Gd2–Gd2 pairs at 3.71 Å, all of the Gd1–Gd2 pairs at 3.76 Å and none of the Gd2–Gd2 pairs at 4.90 Å)", "energy_meV_per_magnetic_atom": -2.5}, {"order": "spins opposed in all of the Gd2–Gd2 pairs at 3.71 Å, half of the Gd1–Gd2 pairs at 3.76 Å and all of the Gd2–Gd2 pairs at 4.90 Å", "energy_meV_per_magnetic_atom": -2.4}, {"order": "spins opposed in half of the Gd2–Gd2 pairs at 3.71 Å, 3/4 of the Gd1–Gd2 pairs at 3.76 Å and half of the Gd2–Gd2 pairs at 4.90 Å", "energy_meV_per_magnetic_atom": -2.3}, {"order": "parallel spins", "energy_meV_per_magnetic_atom": 0}]}, "ground_state": {"method": "r²SCAN", "program": "dft", "energy_above_hull_meV_per_atom": 14}, "notes_on_the_results": {"notes": ["By their coarse meshes of k-points, the list's energies can be several meV off.", "The crystal lies 14 meV per atom above another structure of this formula, one from the Materials Project in space group C222_1.", "The magnetic order is undecided, since the lowest states are too close to rank with confidence. One of them has opposed spins and no net moment, and the values are for another. Spins are parallel out to 3.71 Å, and opposed in all of the Gd1–Gd2 pairs at 3.76 Å and in none of the Gd1–Gd1 pairs at 3.77 Å.", "This is the lowest state found from 17 collinear starts. The list's distances and energies, per Gd, are from rougher runs with fewer k-points, on the structure relaxed from parallel spins. With the full k-points, and relaxed only where that promised a gain, this state lies 2.5 meV per Gd below parallel spins. Relaxing this order promised next to no gain, so its structure is the one to which the parallel start relaxed. The gap depends on the order: in r²SCAN and on the same k-points, another state, with opposed spins and no net moment, has a gap that is 0.25 eV wider. The list leaves out further states, from −2.1 up."]}}